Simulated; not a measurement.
{"formula": "KNaGdNbO5", "space_group": "P4/nmm", "property": "Bader charges", "method": {"name": "r²SCAN, with Bader's analysis of the density", "program": "our DFT code", "known_error": "In our tests on over 100 crystals, our DFT code's and VASP's mean charges of an element differed by 0.01 e in the median, and by about 0.3 e at most, in perchlorates, where our DFT code's match a calculation with all the electrons."}, "notes": ["Sites are numbered by element in the order of the structure's list, and are given only where an element's atoms differ by 0.05 e or more.", "A Bader charge is not an oxidation state: in a salt it's usually smaller, and in an alloy it also counts how the atoms share the space.", "Our own script averages the atoms' charges, and gives any maximum of the density on a bond between two like atoms of a non-metal or metalloid to those atoms.", "The remaining notes are on the crystal's structure and ground state.", "In a wide-gap oxide of Ti, V, Nb, Ta, Mo or W, the gap in r²SCAN is typically 0 to 15% below the measured edge of absorption, by our tests.", "r²SCAN can choose the wrong magnetic order, or give one to a crystal that really has none."], "caution": "The crystal's structure or ground state is in some doubt; see the notes after the results.", "values": {"mean_charges_e": {"K": 0.85, "Na": 0.87, "Gd": 2.2, "Nb": 2.71, "O": -1.33}, "charges_of_unlike_sites_e": {"O1": -1.27, "O2": -1.34}, "mean_basin_volumes_Å3": {"K": 19.9, "Na": 8.0, "Gd": 14.3, "Nb": 10.2, "O": 15.8}}, "structure": {"origin_choice": 2, "cell": {"a": 5.659, "c": 8.219}, "sites": [["K", "2a", 0.75, 0.25, 0], ["Na", "2c", 0.25, 0.25, 0.2415], ["Gd", "2b", 0.75, 0.25, 0.5], ["Nb", "2c", 0.25, 0.25, 0.74], ["O", "2c", 0.25, 0.25, 0.9643], ["O", "8j", 0.0179, 0.0179, 0.6675]], "relaxed_in": "r²SCAN", "starting_structure": "a calculated one from the Materials Project"}, "ground_state": {"method": "r²SCAN", "program": "our DFT code", "energy_above_hull_meV_per_atom": 0, "magnetic_order": "ferromagnetic", "kind_of_order_is_decided_in_this_method": false}, "notes_on_the_results": {"notes": ["The remaining notes are on the crystal's structure and ground state.", "The magnetic order is undecided, since the lowest states are too close to rank with confidence.", "The gap depends on the order: in r²SCAN and on the same k-points, another state, with opposed spins and no net moment, has a gap that is 0.31 eV wider."]}, "run_times": {"this_property": ["Our DFT code, r²SCAN single point with Bader charges (18 atoms, 150 k-points, spin-polarised): 70 s on 4 vCPUs (AMD EPYC)."]}}